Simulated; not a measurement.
{"material": "amorphous SiO₂/largely crystalline HfO₂ with an oxide layer of Ca", "family": "dipole layers between amorphous silica and largely crystalline hafnia", "design": {"dopant": "Ca", "codopant": null, "share": 50}, "added_cations_1e14_per_cm2": {"Ca": 7.26}, "method": "Learned potentials made this structure. NEP89 quenched the two films, and PET-MAD relaxed them, and then, with every mass set to 25 u, melted the middle of the stack at 5000 K, held it at 3200 K for 4.5 ps, cooled it to 1400 K in 9 ps and then to 100 K, and relaxed it. r²SCAN at 500 eV (PAW, Γ point, dipole correction) then relaxed it for up to 12 steps, towards 0.12 eV/Å. Atoms tagged 0 stayed where the potentials put them, and those tagged 2 moved as one body. The undoped stacks' and crystalline oxides' values were calculated beforehand in the DFT code, with the same PAW files. A threshold shift is the vacuum step of a blank, which is the same stack with a layer of HfO₂, less this stack's.", "check_against_measurements": "This method missed its check: for six elements, differences between mean shifts were 0.32 V off, where 0.25 was allowed and predicting no change gives 0.44. That supports a large change's direction, and not its size. The other quantities are unchecked. No measured shift was compared for Ca.", "limits": "There is no silicon channel, gate metal or fixed charge, and the layer was put at the interface by hand. The potentials have no explicit long-range electrostatics. PET-MAD's energies favour large dipoles more than r²SCAN's do, so it probably exaggerates differences between layers. The slab's free faces can set its gap. The melt's height is fixed by an assumed volume for each oxide, which the added thickness mostly repeats.", "note": "This is one small glass. Its step scatters from glass to glass by 0.6 to 1.2 V, depending on the layer, so only the mean of many is a prediction. A state's shares are as the DFT code divides it among the atoms, and another division would give other shares.", "zero_of_the_shifts": "The blank only adds HfO₂ to HfO₂, which should shift nothing, yet its vacuum step lies 0.26 ± 0.05 V from that of the stack with no layer, for an unknown cause. So the zero of these shifts is unsure by about that much, and those from the blank were mostly more negative than the measured ones.", "threshold_shift_of_all_cells_V": {"mean": -0.842, "standard_error": 0.079, "cells": 128, "mean_from_the_stack_with_no_layer": -0.578}, "r2SCAN": {"vacuum_step_hafnia_less_silica_eV": -0.554, "slab_gap_eV": 3.951, "highest_filled_state_shares": {"O": 0.93, "Si": 0.0, "Hf": 0.03, "Ca": 0.04}, "lowest_empty_state_shares": {"O": 0.65, "Si": 0.11, "Hf": 0.02, "Ca": 0.21}, "threshold_shift_V": -1.106, "largest_force_left_eV_per_angstrom": 0.258, "dopants": {"Ca": {"effective_coordination_number": 4.38, "oxygen_bond_angstrom": 2.292, "share_of_its_oxygens_on_Si": 0.58, "share_of_its_oxygens_on_Hf": 0.5}}, "Si_O_Si_bridges": 43, "oxygens_on_one_Si": 10, "O_O_bonds": 0}, "structure_from_the_learned_potentials": {"cell_angstrom": [10.5, 10.5, 29.0], "elements": "O O O O O O Si O O O O Si O Si O O O O O O Si Si O O O Si O O Si Si O O Si O O O Si Si O O O Si O Si O Si O O O O O Si Si Si O O Si Si O Si O Si O Si O O O Si O O O Si O Hf Hf O O Hf O Hf Hf O O Hf O O Hf O O O O O Hf Hf Hf O O O O O O Hf O Hf O O O Hf O Hf O Hf Hf Hf O O Hf O O O O O O Hf O O O O O O O O Hf O O O Hf Hf O O Hf Hf O O O Ca Ca Ca Ca Ca O O Ca Ca Ca O O O O O", "tags": "0111001010010010101010111001010000101100101101000110011100100100110111011222112211222222211111112221222212221112211111212111122211211221212221111111111111111111", "positions_angstrom": [[5.513, 0.102, 5.758], [9.476, 0.564, 9.914], [8.622, 7.925, 12.364], [6.09, 7.181, 10.672], [1.048, 9.253, 6.521], [4.401, 6.578, 8.646], [4.41, 3.646, 9.94], [0.268, 1.223, 5.716], [5.207, 2.826, 16.214], [9.171, 1.807, 7.703], [7.974, 6.078, 5.588], [3.987, 2.133, 15.388], [6.774, 4.021, 6.567], [9.333, 6.546, 8.33], [8.348, 0.579, 12.09], [2.059, 8.61, 8.835], [10.034, 5.735, 12.154], [5.366, 3.629, 8.648], [9.219, 6.684, 9.945], [2.837, 3.448, 9.208], [5.041, 7.727, 9.591], [8.251, 4.642, 6.367], [4.85, 4.919, 10.872], [8.353, 2.582, 13.809], [7.512, 5.508, 11.762], [6.03, 10.327, 8.772], [4.247, 4.987, 6.604], [6.654, 0.215, 10.194], [10.263, 1.562, 8.855], [2.298, 8.481, 10.405], [8.074, 7.434, 7.775], [4.642, 2.486, 6.349], [9.298, 1.867, 6.082], [9.106, 3.44, 5.645], [7.868, 2.63, 10.463], [2.879, 0.58, 6.257], [4.603, 1.848, 12.577], [1.178, 5.951, 12.022], [4.71, 0.629, 8.231], [7.489, 8.835, 5.662], [3.992, 2.827, 13.79], [4.408, 0.924, 6.641], [1.462, 7.237, 11.034], [2.052, 0.583, 12.174], [7.22, 0.104, 7.718], [5.856, 5.924, 11.714], [5.75, 8.758, 8.534], [9.016, 5.047, 7.756], [2.831, 7.26, 6.7], [1.774, 1.96, 11.348], [1.707, 9.811, 11.146], [1.318, 0.357, 6.637], [1.547, 7.996, 7.427], [1.659, 3.229, 10.329], [1.813, 6.194, 13.446], [1.597, 4.55, 11.274], [7.268, 7.373, 6.342], [4.265, 6.544, 7.024], [7.74, 0.039, 14.53], [5.257, 3.793, 7.036], [1.049, 0.831, 8.174], [7.642, 1.215, 13.461], [5.643, 7.14, 6.382], [7.098, 10.354, 6.106], [4.514, 2.472, 11.074], [3.896, 8.391, 10.563], [0.276, 7.023, 7.71], [8.001, 1.081, 10.559], [5.277, 6.2, 13.164], [0.241, 2.947, 9.588], [8.124, 0.929, 5.444], [8.752, 6.595, 11.513], [5.538, 1.926, 19.244], [0.432, 1.857, 23.125], [0.432, 7.112, 23.123], [5.685, 3.01, 23.546], [9.406, 8.294, 16.023], [5.831, 3.55, 18.1], [9.186, 8.262, 23.548], [9.183, 9.697, 22.019], [0.506, 0.945, 19.335], [9.174, 9.977, 19.833], [2.177, 8.26, 23.549], [7.432, 7.113, 23.128], [7.432, 0.608, 21.538], [3.931, 0.608, 21.536], [2.182, 4.446, 22.026], [5.682, 8.261, 23.556], [9.182, 5.819, 23.497], [7.551, 2.207, 17.784], [9.239, 2.005, 19.711], [2.253, 7.23, 19.692], [5.695, 8.593, 18.118], [2.264, 8.682, 18.148], [7.512, 0.786, 19.415], [0.549, 7.523, 17.936], [7.436, 3.334, 21.732], [3.932, 5.859, 21.541], [0.435, 5.85, 21.544], [7.437, 7.49, 17.879], [0.434, 3.325, 21.734], [3.932, 7.11, 23.128], [5.679, 0.57, 23.493], [2.181, 9.695, 22.018], [3.991, 4.449, 18.01], [0.432, 8.574, 21.725], [2.185, 5.817, 23.498], [5.684, 4.45, 22.022], [5.651, 7.147, 19.628], [3.9, 0.754, 19.468], [2.063, 8.834, 16.065], [5.682, 9.698, 22.024], [9.186, 4.448, 22.025], [7.45, 6.135, 19.426], [5.756, 4.651, 19.883], [9.205, 7.222, 19.609], [1.974, 3.774, 17.601], [5.748, 9.931, 19.877], [2.18, 3.007, 23.554], [0.261, 2.327, 17.633], [3.932, 3.333, 21.737], [0.167, 4.864, 17.831], [2.075, 4.696, 19.724], [3.902, 6.016, 19.378], [2.542, 2.333, 16.068], [9.181, 0.567, 23.492], [3.933, 8.581, 21.739], [0.432, 0.601, 21.54], [7.483, 4.748, 17.888], [2.36, 1.965, 19.046], [7.431, 5.86, 21.544], [4.371, 0.616, 15.16], [9.204, 8.623, 18.023], [9.182, 3.009, 23.551], [5.68, 5.819, 23.496], [2.192, 5.088, 16.123], [7.432, 1.864, 23.121], [0.469, 6.128, 19.448], [7.431, 8.582, 21.737], [2.181, 0.565, 23.49], [3.931, 1.86, 23.122], [9.16, 3.455, 18.3], [2.162, 9.989, 19.875], [3.93, 7.429, 17.809], [5.829, 8.791, 16.069], [6.449, 0.682, 16.23], [0.778, 6.883, 15.776], [7.618, 8.29, 14.825], [3.557, 5.11, 14.37], [3.964, 9.018, 15.024], [6.091, 1.451, 12.961], [0.447, 10.102, 17.873], [1.005, 0.458, 15.846], [8.946, 3.636, 12.033], [10.006, 9.62, 12.142], [3.985, 10.028, 17.913], [3.634, 0.521, 12.512], [7.468, 10.015, 17.874], [1.054, 0.343, 13.394], [9.163, 4.691, 19.928]]}, "structure_after_r2SCAN": {"cell_angstrom": [10.5, 10.5, 29.0], "elements": "O O O O O O Si O O O O Si O Si O O O O O O Si Si O O O Si O O Si Si O O Si O O O Si Si O O O Si O Si O Si O O O O O Si Si Si O O Si Si O Si O Si O Si O O O Si O O O Si O Hf Hf O O Hf O Hf Hf O O Hf O O Hf O O O O O Hf Hf Hf O O O O O O Hf O Hf O O O Hf O Hf O Hf Hf Hf O O Hf O O O O O O Hf O O O O O O O O Hf O O O Hf Hf O O Hf Hf O O O Ca Ca Ca Ca Ca O O Ca Ca Ca O O O O O", "tags": "0111001010010010101010111001010000101100101101000110011100100100110111011222112211222222211111112221222212221112211111212111122211211221212221111111111111111111", "positions_angstrom": [[5.513, 0.102, 5.758], [9.517, 0.475, 9.789], [8.682, 7.66, 12.511], [6.116, 7.083, 10.612], [1.048, 9.253, 6.521], [4.401, 6.578, 8.646], [4.41, 3.571, 9.922], [0.268, 1.223, 5.716], [5.487, 2.497, 15.814], [9.171, 1.807, 7.703], [7.974, 6.078, 5.588], [4.201, 1.927, 15.029], [6.774, 4.021, 6.567], [9.333, 6.546, 8.33], [8.535, 0.371, 12.037], [2.059, 8.61, 8.835], [10.109, 5.516, 12.005], [5.366, 3.629, 8.648], [9.216, 6.678, 9.937], [2.837, 3.448, 9.208], [5.054, 7.714, 9.587], [8.251, 4.642, 6.367], [4.856, 4.78, 10.958], [8.091, 2.324, 13.786], [7.548, 5.379, 11.699], [6.03, 10.327, 8.772], [4.247, 4.987, 6.604], [6.71, 0.117, 10.181], [10.263, 1.562, 8.855], [2.272, 8.273, 10.383], [8.074, 7.434, 7.775], [4.642, 2.486, 6.349], [9.298, 1.867, 6.082], [9.106, 3.44, 5.645], [7.925, 2.457, 10.524], [2.879, 0.58, 6.257], [4.667, 1.519, 12.3], [1.25, 5.733, 11.873], [4.71, 0.629, 8.231], [7.489, 8.835, 5.662], [4.194, 2.598, 13.467], [4.408, 0.924, 6.641], [1.614, 6.826, 10.719], [1.989, 0.323, 12.056], [7.22, 0.104, 7.718], [5.921, 5.844, 11.666], [5.75, 8.758, 8.534], [9.016, 5.047, 7.756], [2.831, 7.26, 6.7], [1.769, 1.632, 11.1], [1.601, 9.408, 11.316], [1.318, 0.357, 6.637], [1.547, 7.996, 7.427], [1.685, 3.047, 10.312], [1.907, 6.144, 13.25], [1.709, 4.22, 11.439], [7.268, 7.373, 6.342], [4.265, 6.544, 7.024], [7.843, -0.338, 14.317], [5.257, 3.793, 7.036], [1.049, 0.831, 8.174], [7.625, 0.891, 13.302], [5.643, 7.14, 6.382], [7.098, 10.354, 6.106], [4.598, 2.259, 10.863], [3.888, 8.304, 10.573], [0.276, 7.023, 7.71], [8.121, 0.899, 10.542], [5.389, 6.221, 13.126], [0.243, 2.944, 9.582], [8.124, 0.929, 5.444], [8.822, 6.461, 11.501], [5.79, 1.619, 18.793], [0.696, 1.553, 22.68], [0.696, 6.808, 22.678], [5.948, 2.706, 23.101], [9.654, 8.165, 15.478], [6.102, 3.256, 17.671], [9.45, 7.957, 23.102], [9.447, 9.393, 21.574], [0.764, 0.656, 18.914], [9.448, 9.69, 19.357], [2.441, 7.955, 23.104], [7.696, 6.809, 22.683], [7.695, 0.304, 21.093], [4.195, 0.303, 21.091], [2.446, 4.142, 21.581], [5.946, 7.957, 23.11], [9.446, 5.515, 23.051], [7.806, 1.904, 17.386], [9.497, 1.717, 19.292], [2.483, 6.92, 19.256], [5.92, 8.299, 17.738], [2.536, 8.364, 17.73], [7.764, 0.504, 18.987], [0.757, 7.288, 17.515], [7.699, 3.03, 21.286], [4.196, 5.555, 21.096], [0.699, 5.546, 21.098], [7.685, 7.182, 17.296], [0.698, 3.02, 21.289], [4.195, 6.806, 22.682], [5.943, 0.266, 23.048], [2.445, 9.39, 21.573], [4.268, 4.164, 17.596], [0.696, 8.27, 21.28], [2.449, 5.513, 23.052], [5.948, 4.146, 21.577], [5.956, 6.849, 19.207], [4.146, 0.471, 19.054], [2.386, 8.498, 15.656], [5.946, 9.394, 21.579], [9.45, 4.144, 21.58], [7.717, 5.832, 18.956], [6.044, 4.352, 19.436], [9.41, 6.978, 19.141], [2.205, 3.582, 17.248], [6.002, 9.635, 19.445], [2.444, 2.702, 23.109], [0.551, 2.076, 17.242], [4.196, 3.028, 21.292], [0.365, 4.626, 17.401], [2.315, 4.412, 19.277], [4.171, 5.714, 18.961], [2.802, 2.318, 15.685], [9.445, 0.263, 23.046], [4.197, 8.277, 21.293], [0.695, 0.296, 21.095], [7.745, 4.456, 17.408], [2.624, 1.669, 18.598], [7.695, 5.556, 21.098], [4.286, 0.35, 14.904], [9.464, 8.403, 17.583], [9.446, 2.705, 23.106], [5.944, 5.515, 23.051], [2.441, 4.968, 15.834], [7.696, 1.56, 22.676], [0.681, 5.869, 19.018], [7.695, 8.277, 21.292], [2.445, 0.261, 23.045], [4.195, 1.556, 22.677], [9.417, 3.15, 17.866], [2.412, 9.693, 19.44], [4.199, 7.126, 17.456], [5.875, 8.537, 15.699], [6.489, 0.326, 15.94], [1.012, 6.64, 15.392], [7.596, 7.621, 14.812], [3.643, 4.882, 14.034], [4.165, 8.693, 14.39], [6.082, 0.934, 12.74], [0.712, 9.839, 17.429], [1.724, 0.302, 15.638], [8.876, 3.46, 12.129], [9.812, 9.379, 13.438], [4.225, 9.743, 17.516], [3.612, 0.272, 12.254], [7.692, 9.704, 17.461], [1.137, 0.327, 13.397], [9.405, 4.419, 19.48]]}, "run_times": ["melt and quench of 2 cells with the learned potential PET-MAD, 64 runs (160 atoms): 2,224 to 5,007 s each on 4 vCPUs (AMD EPYC, Intel Xeon).", "r²SCAN relaxation, 128 runs (160 atoms): 94 to 841 s each on 16 vCPUs (AMD EPYC, Intel Xeon).", "HSE06 single point, 4 runs (160 atoms): 440 to 697 s each on 16 vCPUs (AMD EPYC, Intel Xeon)."]}